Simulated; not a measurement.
{"formula": "Cu3Sn", "space_group": "Fm-3m", "property": "core-level shift in X-ray photoemission", "of": {"line": "Sn 3d", "reference": "white tin, in space group 141"}, "method": {"name": "r²SCAN without spin–orbit coupling, with a core electron lifted to the Fermi level on one atom in a supercell of 32 atoms, and the valence electrons relaxed (ΔSCF). Our own script subtracts the reference crystal's result", "program": "VASP 6.6.1", "known_error": "In our tests on 43 lines of metals it missed the measured shifts by 0.3 eV on average, and Pd's and Pt's in intermetallics were about 0.6 too high."}, "notes": ["A positive shift is a higher binding energy than the reference's. The initial-state part is from the level's depth in the ground state, and the screening part is positive where the hole is screened less well than in the reference. Satellites, vibrations and surfaces are left out.", "The level's depth is from the crystal's own cell, and the screening part from two runs of the supercell with the same settings, with the hole and without. There the hole's atom is a species of its own, and the others may have softer PAW files.", "The reference was calculated at its measured structure.", "The remaining notes are on the crystal's structure and ground state.", "r²SCAN puts grey tin, the reference for Sn, about 0.1 eV per atom too far below white tin, the metal (against the real difference in Mehl et al., arXiv:2010.07168). So a metal's formation energy can be about 0.1 eV too high for each Sn atom, as our fit to measured intermetallics also finds, with a wide scatter. That changes its energy above the hull only where elemental Sn is a competing phase."], "caution": "The crystal's structure or ground state is in some doubt; see the notes after the results.", "values": {"binding_energy_from_the_fermi_level_eV": 485.27, "binding_energy_shift_eV": 0.37, "initial_state_part_eV": 0.26, "screening_part_eV": 0.11, "counted_from": "the Fermi level", "reference_counted_from": "the Fermi level"}, "structure": {"cell": {"a": 6.082}, "sites": [["Cu", "4a", 0, 0, 0], ["Cu", "8c", 0.25, 0.25, 0.25], ["Sn", "4b", 0.5, 0.5, 0.5]], "relaxed_in": "r²SCAN", "starting_structure": "a calculated one from the Materials Project"}, "ground_state": {"method": "r²SCAN", "program": "our DFT code", "energy_above_hull_meV_per_atom": 89, "magnetic_order": "none"}, "notes_on_the_results": {"notes": ["The remaining notes are on the crystal's structure and ground state.", "Another structure of this formula, one from the Materials Project in space group P6_3/mmc, lies 62 meV per atom below the crystal."]}, "run_times": {"this_property": ["VASP, r²SCAN ground state with its core levels, 2 runs: 41 s (4 atoms, 16×16×16 k-mesh) and 51 s (2 atoms, 4,320 k-points) on 16 vCPUs (AMD EPYC).", "VASP, r²SCAN ΔSCF core-level binding energy from a ground state and a core-hole run, 2 runs (32 atoms): 2.8 min (3×3×3 k-mesh) and 3.2 min (4×4×4 k-mesh) on 16 vCPUs.", "Together these used 2.0 vCPU-hours.", "Its runs, timed or not, include those on its reference."]}}